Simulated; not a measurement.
{"formula": "YCu", "space_group": "Pm-3m", "property": "relaxed structure and ground state", "method": {"name": "BLYP", "program": "dft", "in_general": "The crystal is relaxed with density functional theory in a plane-wave PAW code, using BLYP, a GGA functional, with spin. DFT starts from a learned potential's guess (PET-MAD or PET-OMat) where that lies near the starting structure, and from the starting structure too where the guess goes far. A few collinear magnetic orders are tried wherever a moment survives, and the relaxation keeps the starting symmetry unless such an order lowers it. All this is at 0 K, for perfectly ordered crystals, without zero-point energy, spin–orbit coupling, a Hubbard U or long-range dispersion forces."}, "values": {"volume_Å3_per_atom": 21.93, "density_g_per_cm3": 5.77, "formation_energy_eV_per_atom": -0.351, "band_gap_eV": 0.0, "magnetic_order": "none"}, "structure": {"cell": {"a": 3.527}, "sites": [["Y", "1a", 0, 0, 0], ["Cu", "1b", 0.5, 0.5, 0.5]], "relaxed_in": "BLYP", "starting_structure": "a calculated one from the Materials Project", "before_relaxation": {"space_group": "Pm-3m", "cell": {"a": 3.458}, "sites": [["Y", "1a", 0, 0, 0], ["Cu", "1b", 0.5, 0.5, 0.5]]}}, "notes_on_the_results": {"notes": ["Relaxed YCu: space group Pm-3m, 2 atoms in the primitive cell, 21.93 Å³ per atom, 5.77 g/cm³", "Neighbours: Y has 8 Cu at 3.05 Å and 6 Y at 3.53 Å. Cu has 8 Y at 3.05 Å and 6 Cu at 3.53 Å.", "Formation energy: −0.351 eV per atom, from hcp Y (space group P6_3/mmc) and fcc Cu (space group Fm-3m).", "Magnetism: no moments. No lower state came from starting with parallel or opposed spins.", "Band gap (BLYP): none, so it is a metal. The density of states at the Fermi level, averaged over about 0.1 eV, is 0.59 per eV per atom."]}, "run_times": {"this_calculation": ["BLYP single point, 10 runs: from 3 s (2 atoms, 1,372 k-points, light settings) to 18 s (4 atoms, 864 k-points, spin-polarised, light settings) on 4 vCPUs, summing to 60 s.", "BLYP relaxation, 2 runs (2 atoms): 6 s (2,000 k-points, 5 steps) and 8 s (4,394 k-points, 4 steps) on 4 vCPUs (AMD EPYC).", "BLYP single point with band energies (2 atoms, 11×11×11 k-mesh, bands at 176 k-points): 4 s on 4 vCPUs (AMD EPYC).", "Together these used 5.2 vCPU-minutes."]}}